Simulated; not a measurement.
{"formula": "Hf2CSb", "space_group": "R-3m", "property": "electric field gradients and quadrupole couplings", "method": {"name": "r²SCAN", "program": "dft", "known_error": "In our tests on 74 crystals, 83 quadrupole couplings of various elements lay typically 10% from the measured ones, and within 25% four times in five, though small ones can be far off."}, "notes": ["The gradients are for atoms at rest. Vzz is the tensor's principal value of largest size. A coupling is the size of eQVzz/h, for the isotope's tabulated quadrupole moment Q (Stone, IAEA, INDC(NDS)-0833, 2021).", "Spin–orbit coupling is left out, which can move the gradients at and beside Hf and Sb. In our tests it moved some heavy elements' by next to nothing, and Bi's in Bi₂Se₃ by over half."], "caution": "Some of these results are doubtful; see the notes after them.", "values": {"sites": {"Hf": {"Vzz_1e21_V_per_m2": 5.27, "asymmetry": 0.0, "isotope": "177Hf", "quadrupole_coupling_size_MHz": 429, "highest_NQR_line_MHz": 92.0}, "C": {"Vzz_1e21_V_per_m2": 0.09, "asymmetry": 0.0}, "Sb": {"Vzz_1e21_V_per_m2": -16.0, "asymmetry": 0.0, "Vzz_axis": "along c", "isotope": "121Sb", "quadrupole_coupling_size_MHz": 210, "highest_NQR_line_MHz": 63.1}}}, "structure": {"cell": {"a": 3.436, "c": 20.648}, "sites": [["Hf", "6c", 0, 0, 0.2768], ["C", "3a", 0, 0, 0], ["Sb", "3b", 0, 0, 0.5]], "relaxed_in": "r²SCAN", "starting_structure": "a calculated one from the Alexandria database"}, "ground_state": {"method": "r²SCAN", "program": "dft", "energy_above_hull_meV_per_atom": 99, "magnetic_order": "none"}, "notes_on_the_results": {"notes": ["By Löwdin's projections, Sb's p orbital along the axis of Vzz holds 1.34 electrons, and the two across it 1.15 each on average. These counts move charge from anions to cations, so they compare only between sites with like neighbours, and to about 0.03 electron. In our tests an imbalance of under 0.2 electron followed the gradient poorly.", "At Hf and C, a coarser mesh of k-points may change the gradient by up to a quarter, or by 0.04 × 10²¹ V/m² where it is small.", "The remaining notes are on the crystal's structure and ground state.", "Another structure of this formula, one from Alexandria in space group P6_3/mmc, lies 74 meV per atom below the crystal."]}, "run_times": {"this_property": ["r²SCAN single point with electric field gradients (4 atoms, 17,150 k-points): 40 s on 16 vCPUs (Intel Xeon).", "r²SCAN single point with electric field gradients (4 atoms, 5,776 k-points): 54 s on 4 vCPUs (Intel Xeon).", "r²SCAN single point (4 atoms, 3,200 k-points): 39 s on 4 vCPUs (Intel Xeon).", "Together these used 17 vCPU-minutes."]}}